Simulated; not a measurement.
{"formula": "Ca2Rh3GaSi4", "space_group": "P-4m2", "property": "relaxed structure and formation energy", "method": {"name": "r²SCAN", "program": "dft", "known_error": "On alloys and other crystals with few anions or none in our tests, it missed measured formation enthalpies by 0.05 eV per atom and volumes by 1.5% on average. Its competing phases and elements may have used any of our builds. Put on one zero, their energies agreed within 0.13 meV per atom in nine of ten, but about one magnetic run in fifty ended in another state."}, "notes": ["A learned potential took the relaxation's first steps, and DFT finished it. No distortion of lower symmetry was looked for, except any that an order of spins or orbitals brings, so the crystal may be unstable against one.", "The hull is built from a list of measured and predicted phases of these elements, in the same method. Most of those were relaxed by a learned potential and then loosely by DFT, which in a few left the potential's cell as it was.", "In our tests the cohesive energies of 22 transition metals missed by 0.4 eV per atom on average, and a compound carries its elements' errors in proportion.", "The states at the Fermi level are averaged over about 0.1 eV.", "A label such as Rh1 counts that element's sites, in the structure's order.", "The formation energy is relative to fcc Ca, fcc Rh, α-Ga and diamond Si.", "Our list of phases has no other structure of this formula, so none was compared."], "values": {"formation_energy_eV_per_atom": -0.766, "energy_above_hull_meV_per_atom": 108, "cohesive_energy_eV_per_atom": 4.97, "band_gap_eV": 0.0, "states_at_fermi_level_per_eV_per_atom": 0.51, "unenhanced_sommerfeld_coefficient_mJ_per_K2_per_mol_of_atoms": 1.19, "density_g_per_cm3": 5.6, "volume_Å3_per_atom": 16.92, "magnetic_order": "none", "dimensions_of_bonding": 3, "is_polar": false, "nearest_neighbours_Å": {"Rh–Si": 2.39, "Ga–Si": 2.49, "Ca–Si": 3.09}, "neighbours": {"Ca": "8 Si (4 at 3.09 and 4 at 3.24 Å), 6 Rh (4 at 3.13 and 2 at 3.30 Å) and 2 Ga at 3.30 Å", "Rh1": "4 Si at 2.49 Å, 4 Ga at 2.87 Å and 4 Ca at 3.30 Å", "Rh2": "5 Si (4 at 2.39 and 1 at 2.42 Å) and 4 Ca at 3.13 Å", "Ga": "4 Si at 2.49 Å, 4 Rh at 2.87 Å and 4 Ca at 3.30 Å", "Si1 and Si2": "4 Rh at 2.39 Å, 4 Si at 2.87 Å and 4 Ca at 3.24 Å", "Si3": "3 Rh (1 at 2.42 and 2 at 2.49 Å), 2 Ga at 2.49 Å and 4 Ca at 3.09 Å"}, "shortest_distances_of_other_pairs_Å": {"Rh–Rh": 3.83}, "lowest_mixture_of_other_formulas": [{"formula": "CaRh2Si2", "space_group": "I4/mmm", "share_of_atoms": 0.75, "formation_energy_eV_per_atom": -1.046, "structure_is_from": "the Materials Project"}, {"formula": "Ca3Ga4Si2", "space_group": "C2/m", "share_of_atoms": 0.113, "formation_energy_eV_per_atom": -0.568, "structure_is_from": "Alexandria"}, {"formula": "Si", "share_of_atoms": 0.075}, {"formula": "CaGa4", "space_group": "I4/mmm", "share_of_atoms": 0.062, "formation_energy_eV_per_atom": -0.422, "structure_is_from": "the Materials Project"}], "energy_above_that_mixture_meV_per_atom": 108}, "structure": {"cell": {"a": 4.057, "c": 10.282}, "sites": [["Ca", "2g", 0, 0.5, 0.2537], ["Rh", "1a", 0, 0, 0], ["Rh", "2g", 0, 0.5, 0.6236], ["Ga", "1b", 0.5, 0.5, 0], ["Si", "1c", 0.5, 0.5, 0.5], ["Si", "1d", 0, 0, 0.5], ["Si", "2g", 0, 0.5, 0.8587]], "relaxed_in": "r²SCAN", "before_relaxation": {"source": "a calculated one from the Alexandria database", "space_group": "P-4m2", "cell": {"a": 4.097, "c": 10.291}, "sites": [["Ca", "2g", 0, 0.5, 0.2542], ["Rh", "1a", 0, 0, 0], ["Rh", "2g", 0, 0.5, 0.623], ["Ga", "1b", 0.5, 0.5, 0], ["Si", "1c", 0.5, 0.5, 0.5], ["Si", "1d", 0, 0, 0.5], ["Si", "2g", 0, 0.5, 0.8586]]}}, "notes_on_the_results": {"notes": ["No lower state came from starting with parallel or opposed spins."]}, "run_times": {"relaxation_and_ground_state": ["The learned potential PET-MAD, first guess at the structure, which DFT may not use (10 atoms): 15 s on 4 vCPUs (AMD EPYC).", "r²SCAN single point, 11 runs: from 10 s (10 atoms, 196 k-points, light settings) to 37 s (20 atoms, 98 k-points, spin-polarised, light settings) on 4 vCPUs (AMD EPYC), summing to 3.9 min.", "r²SCAN single point (20 atoms, 108 k-points, spin-polarised, light settings): 19 s on 16 vCPUs (AMD EPYC).", "r²SCAN relaxation, 2 runs (10 atoms): 14 s (256 k-points, 6 steps) and 16 s (576 k-points, 5 steps) on 16 vCPUs (AMD EPYC).", "r²SCAN single point with band energies (10 atoms, 256 k-points, bands at 148 k-points): 12 s on 16 vCPUs (AMD EPYC).", "Together these used 33 vCPU-minutes."]}}